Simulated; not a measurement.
{"formula": "Bi2WO6", "space_group": "Cmc2_1", "property": "relaxed structure and formation energy", "method": {"name": "r²SCAN", "program": "dft", "known_error": "On oxides and halides in our tests, it missed measured formation enthalpies by 0.07 eV per atom and volumes by 1% on average. Its competing phases and elements may have used any of our builds. Put on one zero, their energies agreed within 0.13 meV per atom in nine of ten, but about one magnetic run in fifty ended in another state."}, "notes": ["The values with spin–orbit coupling rest on a further run, with no atom moved. All the others leave it out. In our tests on four compounds of Pb, formation energies lay 0.12 eV per atom below measured enthalpies on average without the coupling, and 0.03 below with it.", "The hull is built from a list of measured and predicted phases of these elements, in the same method. Most of those were relaxed by a learned potential and then loosely by DFT, which in a few left the potential's cell as it was.", "In our tests the cohesive energies of 22 transition metals missed by 0.4 eV per atom on average, and a compound carries its elements' errors in proportion.", "Without spin–orbit coupling, which lowers free atoms of Tl, Pb, Bi and Po, the cohesive energy is too high.", "A label such as O1 counts that element's sites, in the structure's order.", "The formation energy is relative to rhombohedral Bi, bcc W and O₂ molecules.", "With spin–orbit coupling a gap in r²SCAN is usually too narrow, so it needn't be nearer the real one than the gap without."], "values": {"formation_energy_eV_per_atom": -1.838, "energy_above_hull_meV_per_atom": 6, "cohesive_energy_eV_per_atom": 5.12, "band_gap_eV": 2.77, "gap_is_direct": false, "least_direct_gap_eV": 2.86, "density_g_per_cm3": 9.43, "volume_Å3_per_atom": 13.65, "magnetic_order": "none", "formation_energy_with_spin_orbit_eV_per_atom": -1.727, "band_gap_with_spin_orbit_eV": 2.64, "least_direct_gap_with_spin_orbit_eV": 2.73, "dimensions_of_bonding": 3, "is_polar": true, "nearest_neighbours_Å": {"W–O": 1.79, "Bi–O": 2.18}, "neighbours": {"Bi": "6 O (5 at 2.18 to 2.48 and 1 at 2.88 Å) [2 more O at 3.05 to 3.14 Å]", "W": "6 O (4 at 1.79 to 1.87 and 2 at 2.16 Å) [WO₆ octahedron, uneven bonds, angles 80 to 99°]", "O1": "2 W at 1.79 and 2.16 Å (166° apart)", "O2": "2 W at 1.80 and 2.16 Å (149° apart)", "O3": "1 W at 1.87 Å and 2 Bi at 2.38 and 2.88 Å", "O4": "4 Bi at 2.18 to 2.48 Å"}, "shortest_distances_of_other_pairs_Å": {"Bi–Bi": 3.73, "W–W": 3.81, "Bi–W": 3.81}, "lowest_mixture_of_other_formulas": [{"formula": "Bi2W2O9", "space_group": "Pbcn", "share_of_atoms": 0.578, "formation_energy_eV_per_atom": -1.993, "structure_is_from": "the Materials Project"}, {"formula": "Bi6WO12", "space_group": "R-3", "share_of_atoms": 0.422, "formation_energy_eV_per_atom": -1.537, "structure_is_from": "Alexandria"}], "energy_above_that_mixture_meV_per_atom": -38}, "measured": ["Measured on Bi2WO6 (Pca21): density 9.5 g/cm³.", "Measured on Bi2WO6 (Pca21): formation enthalpy -1441 kJ/mol (oxide-melt solution calorimetry).", "Measured on Bi2WO6 (Pca21): volume 13.55 Å³/atom (diffraction).", "Measured on Bi2WO6 (Pca21): volume 13.53 Å³/atom (296 K, diffraction)."], "structure": {"cell": {"a": 16.478, "b": 5.446, "c": 5.477}, "sites": [["Bi", "8b", 0.1728, 0.2444, 0], ["W", "4a", 0, 0.2563, 0.4631], ["O", "4a", 0, 0.0557, 0.7209], ["O", "4a", 0, 0.454, 0.1211], ["O", "8b", 0.111, 0.2389, 0.3927], ["O", "8b", 0.2499, 0.4963, 0.2085]], "relaxed_in": "r²SCAN", "before_relaxation": {"source": "a calculated one from the Open Quantum Materials Database", "space_group": "P2_1", "cell": {"a": 5.638, "b": 5.032, "c": 9.199, "beta": 95.87}, "sites": [["Bi", "2a", 0.0984, 0, 0.1699], ["Bi", "2a", 0.4005, 0.957, 0.8323], ["W", "2a", 0.2582, 0.4321, 0.5095], ["O", "2a", 0.0456, 0.1844, 0.559], ["O", "2a", 0.1149, 0.7875, 0.9473], ["O", "2a", 0.2413, 0.3556, 0.3087], ["O", "2a", 0.2529, 0.6255, 0.6837], ["O", "2a", 0.3926, 0.153, 0.062], ["O", "2a", 0.4597, 0.7598, 0.4378]]}}, "notes_on_the_results": {"notes": ["DFT reaches this structure both by itself and after a learned potential has taken the relaxation's first steps. No distortion of lower symmetry was looked for, except any that an order of spins or orbitals brings, so the crystal may be unstable against one.", "The crystal's relaxation began in space group P2_1 with 18 atoms in the primitive cell, and ended within 0.03 Å of the higher symmetry of space group Cmc2_1.", "Through its 6 O, Bi shares edges with 6 Bi, and corners with 2 Bi (Bi–O–Bi 113°) and 2 W. Through its 6 O, W shares corners with 4 Bi and 4 W (W–O–W 149 to 166°).", "The crystal lies 6 meV per atom above another structure of this formula, a measured one (COD 2108252) in space group Pca2_1. That structure has a formation energy of −1.844 eV per atom and 13.9 Å³ per atom, and is listed with 36 atoms in its primitive cell. On its own mesh of k-points, that structure's gap is 2.6 eV in r²SCAN.", "No moments survive from a start with parallel spins.", "The band gap is indirect, from a point near k = (0.5, 0.5, 0.42) to a point near k = (0.11, 0.11, 0). The least direct gap lies at a point near k = (0, 0.08, 0). Here k is in the reciprocal axes of the conventional cell.", "Without spin–orbit coupling, a wide gap in r²SCAN of an oxide of Bi is typically within about 10% of the measured edge of absorption."]}, "run_times": {"relaxation_and_ground_state": ["The learned potential PET-MAD, first guess at the structure, which DFT may not use (18 atoms): 13 s on 4 vCPUs (AMD EPYC).", "r²SCAN single point, 3 runs (18 atoms): from 12 s (24 k-points) to 32 s (36 k-points, spin-polarised) on 4 vCPUs (AMD EPYC), summing to 74 s.", "r²SCAN relaxation, 3 runs (18 atoms): from 14 s (36 k-points, 5 steps) to 24 s (180 k-points, 2 steps) on 16 vCPUs (AMD EPYC), summing to 62 s.", "r²SCAN relaxation, 2 runs (18 atoms, 24 k-points): 13 s (2 steps) and 69 s (20 steps) on 4 vCPUs (AMD EPYC).", "r²SCAN single point with band energies, 3 runs (18 atoms, 36 k-points): from 12 s (bands at 58 k-points) to 15 s (bands at 93 k-points) on 16 vCPUs (AMD EPYC), summing to 39 s.", "r²SCAN+SOC single point with band energies, 2 runs (18 atoms, 24 k-points): 23 s (bands at 17 k-points) and 28 s (with a search for the band edges over many further k-points) on 16 vCPUs (AMD EPYC).", "Together these used 52 vCPU-minutes."]}}